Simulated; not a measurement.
{"formula": "Cu4CoGe2S7", "space_group": "C2", "property": "phonon spectrum", "method": {"name": "harmonic phonons by finite displacements in r²SCAN", "program": "The DFT code for the forces and phonopy 4.13 for the dynamical matrices, with our own scripts for the force constants, their interpolation and the sums", "known_error": "In our tests of r²SCAN on magnetic insulators, mostly with a U, the highest optical frequency at Γ, without any longitudinal shift, was typically 1% from the measured one and at worst 35% (17 crystals), and the entropy, which lacks the spins' part, up to 22% too low (4). Those tests had phonopy's usual interpolation, and not this one, which hasn't been tested against measurement. It's least sure for the softest sound waves, which it can make too stiff or too soft, and so for the displacements, above all in layers, chains or molecules."}, "notes": ["The force constants are from frozen waves at 6 distinct wavevectors, on a superlattice that is at least 10 Å across.", "The LO–TO splitting is from Born charges and ε∞ found by perturbation theory with PBEsol+U, on the crystal as relaxed in PBEsol+U, with a U of 3.32 eV on Co, so the longitudinal modes and the highest frequency are less sure than the rest.", "The optical frequencies at Γ are without the shift of the longitudinal modes.", "The sums over the modes are given whether or not the crystal survives to each temperature, and leave out anharmonicity, thermal expansion and the spins' part.", "An instability between the calculated wavevectors could be missed, as could a weak one to a uniform strain.", "The Debye temperature is that of a Debye spectrum with the same mean frequency, and can lie far from the usual one, which rests on the sound waves.", "Wavevectors q are in the reciprocal axes of the conventional cell.", "The remaining notes are on the crystal's structure and ground state.", "r²SCAN can choose the wrong magnetic order, or give one to a crystal that really has none."], "caution": "The crystal's structure or ground state is in some doubt; see the notes after the results.", "structure": {"cell": {"a": 11.731, "b": 5.283, "c": 8.289, "beta": 98.02}, "sites": [["Cu", "4c", 0.1423, 0, 0.4335], ["Cu", "4c", 0.2124, 0.5056, 0.1425], ["Co", "2a", 0, 0.0104, 0], ["Ge", "4c", 0.0743, 0.5206, 0.7192], ["S", "2b", 0, 0.2644, 0.5], ["S", "4c", 0.0713, 0.7604, 0.2147], ["S", "4c", 0.1432, 0.2577, 0.9251], ["S", "4c", 0.2166, 0.7507, 0.6452]], "relaxed_in": "r²SCAN", "starting_structure": "a calculated one from the Open Quantum Materials Database"}, "values": {"has_imaginary_modes": false, "highest_frequency_cm-1": 398, "optical_frequencies_at_gamma_cm-1": [78, 79, 84, 86, 91, 100, 102, 107, 112, 116, 116, 124, 156, 161, 168, 169, 176, 180, 256, 264, 265, 278, 283, 286, 290, 295, 297, 303, 312, 317, 321, 322, 327, 335, 348, 360, 370, 385, 392], "highest_longitudinal_frequency_at_gamma_cm-1": 393, "frequencies_at_zone_boundary_cm-1": {"q = (0, 0, 1/2)": [48, 52, 60, 62, 80, 86, 86, 91, 95, 102, 105, 107, 113, 115, 126, 129, 163, 164, 173, 180, 184, 256, 266, 268, 280, 284, 284, 287, 295, 296, 309, 315, 321, 322, 324, 331, 344, 346, 357, 371, 388, 392], "q = (1, 0, 1/2)": [64, 70, 76, 76, 80, 82, 85, 88, 96, 99, 104, 106, 118, 122, 135, 139, 148, 161, 171, 182, 189, 255, 267, 271, 276, 281, 285, 288, 293, 297, 303, 307, 316, 323, 324, 331, 341, 345, 358, 372, 388, 398], "q = (1, 0, 0)": [66, 68, 75, 76, 77, 83, 83, 94, 95, 103, 107, 110, 117, 118, 122, 134, 165, 167, 169, 178, 183, 256, 264, 270, 280, 283, 284, 286, 289, 298, 304, 312, 318, 321, 326, 327, 333, 347, 361, 371, 392, 395], "q = (1/2, 1/2, 0)": [67, 71, 74, 76, 77, 79, 81, 89, 92, 98, 104, 106, 111, 118, 139, 147, 159, 165, 167, 178, 187, 252, 264, 268, 275, 280, 283, 286, 297, 301, 301, 313, 318, 321, 325, 330, 340, 345, 355, 378, 389, 391], "q = (1/2, 1/2, 1/2)": [67, 68, 71, 73, 75, 77, 84, 86, 95, 98, 100, 106, 112, 118, 148, 154, 156, 164, 174, 177, 180, 250, 265, 269, 276, 280, 287, 291, 292, 296, 304, 314, 317, 322, 327, 330, 332, 348, 358, 376, 389, 391]}, "dispersion_cm-1": {"(ζ, 0, 0)": {"ζ = 0": [0, 0, 0, 78, 79, 84, 86, 91, 100, 102, 107, 112, 116, 116, 124, 156, 161, 168, 169, 176, 180, 258, 264, 265, 279, 283, 287, 290, 295, 297, 303, 312, 321, 321, 322, 327, 335, 348, 360, 371, 391, 392], "ζ = 1/2*": [39, 46, 71, 74, 80, 82, 84, 90, 98, 100, 104, 109, 114, 116, 121, 152, 163, 166, 170, 177, 182, 257, 264, 268, 281, 284, 286, 287, 293, 296, 305, 312, 318, 321, 324, 328, 334, 348, 360, 370, 391, 393], "ζ = 1": [66, 68, 75, 76, 77, 83, 83, 94, 95, 103, 107, 110, 117, 118, 122, 134, 165, 167, 169, 178, 183, 256, 264, 270, 280, 283, 284, 286, 289, 298, 304, 312, 318, 321, 326, 327, 333, 347, 361, 371, 392, 395]}, "(0, ζ, 0)": {"ζ = 0": [0, 0, 0, 78, 79, 84, 86, 91, 100, 103, 107, 112, 116, 116, 124, 156, 161, 168, 169, 176, 181, 256, 264, 269, 278, 283, 286, 290, 297, 297, 303, 312, 317, 321, 326, 327, 335, 348, 368, 370, 385, 393], "ζ = 1/2*": [71, 72, 74, 76, 77, 78, 88, 88, 94, 97, 100, 106, 108, 118, 135, 152, 157, 165, 167, 180, 186, 251, 265, 269, 276, 279, 284, 285, 297, 301, 305, 315, 315, 318, 326, 327, 341, 349, 355, 377, 389, 391], "ζ = 1": [66, 68, 75, 76, 77, 83, 83, 94, 95, 103, 107, 110, 117, 118, 122, 134, 165, 167, 169, 178, 183, 256, 264, 270, 280, 283, 284, 286, 289, 298, 304, 312, 318, 321, 326, 327, 333, 347, 361, 371, 392, 395]}, "(0, 0, ζ)": {"ζ = 0": [0, 0, 0, 78, 79, 84, 86, 91, 100, 102, 107, 112, 116, 116, 124, 156, 161, 168, 169, 176, 180, 257, 265, 270, 279, 283, 287, 290, 295, 297, 303, 313, 317, 321, 322, 329, 344, 348, 360, 370, 387, 392], "ζ = 1/4*": [27, 34, 53, 67, 77, 82, 87, 91, 96, 104, 106, 110, 112, 123, 126, 140, 163, 166, 172, 180, 181, 256, 266, 269, 279, 283, 286, 290, 293, 296, 307, 314, 318, 321, 324, 330, 344, 347, 359, 371, 387, 392], "ζ = 1/2": [48, 52, 60, 62, 80, 86, 86, 91, 95, 102, 105, 107, 113, 115, 126, 129, 163, 164, 173, 180, 184, 256, 266, 268, 280, 284, 284, 287, 295, 296, 309, 315, 321, 322, 324, 331, 344, 346, 357, 371, 388, 392]}}, "density_of_states": {"bin_width_cm-1": 20, "percent_of_modes": [0, 0, 2, 10, 11, 10, 3, 4, 8, 3, 0, 0, 2, 8, 11, 8, 8, 4, 4, 5]}, "mean_frequency_cm-1": 214, "mean_frequency_by_element_cm-1": {"Cu": 122, "Co": 176, "Ge": 195, "S": 277}, "debye_temperature_of_the_mean_frequency_K": 410, "widest_gap_cm-1": 61, "branch_groups": [{"branches": 21, "range_cm-1": [0, 189], "kinetic_energy_percent": {"Cu": 51, "Ge": 20, "S": 18, "Co": 11}}, {"branches": 19, "range_cm-1": [250, 378], "kinetic_energy_percent": {"S": 84}}, {"branches": 2, "range_cm-1": [385, 398], "kinetic_energy_percent": {"S": 72, "Ge": 28}}], "zero_point_energy_meV_per_atom": 39.8, "vibrational_free_energy_meV_per_atom": {"50 K": 39, "100 K": 36, "200 K": 20, "298 K": -6, "600 K": -127, "1000 K": -345}, "vibrational_entropy_J_per_K_mol_atoms": {"50 K": 3.0, "100 K": 9.4, "200 K": 21.0, "298 K": 29.5, "600 K": 46.0, "1000 K": 58.5}, "isochoric_heat_capacity_J_per_K_mol_atoms": {"50 K": 6.1, "100 K": 12.9, "200 K": 20.0, "298 K": 22.4, "600 K": 24.3, "1000 K": 24.7}, "isochoric_specific_heat_at_298_K_J_per_g_K": 0.46, "mean_on_site_force_constant_N_per_m": {"Cu": 71, "Co": 135, "Ge": 215, "S": 159}, "rms_displacement_along_one_axis_at_298_K_Å": {"Cu": 0.115, "Co": 0.093, "Ge": 0.084, "S": 0.089}, "rms_displacement_along_one_axis_at_0_K_Å": {"Cu": 0.051, "Co": 0.046, "Ge": 0.041, "S": 0.049}, "rms_displacement_by_axis_at_298_K_Å": {"Cu": {"a": 0.116, "b": 0.115, "c": 0.115}, "Co": {"a": 0.094, "b": 0.093, "c": 0.093}, "Ge": {"a": 0.083, "b": 0.084, "c": 0.084}, "S": {"a": 0.087, "b": 0.089, "c": 0.09}}}, "ground_state": {"method": "r²SCAN", "program": "dft", "energy_above_hull_meV_per_atom": 1, "magnetic_order": "antiferromagnetic"}, "notes_on_the_results": {"notes": ["For the interpolation, each force constant, apart from the dipoles' part, which is summed by Ewald's method, is shared among its pair's periodic images, with weights that fall as the seventh power of their distance, and the shares are then adjusted to meet Born and Huang's conditions of rotational invariance and zero stress. That leaves the modes at the superlattice's own wavevectors as they were calculated.", "The zone's boundary is listed only where a wave doubles the cell. The softest mode there has 53% of its kinetic energy on Cu, 27% on S and 20% on Ge, and moves the atoms mostly along a. Cu moves furthest.", "The forces are those of its calculated antiferromagnetic order at 0 K.", "The dispersion's lines are in the reciprocal axes of the conventional cell, and run from Γ up to the wave that doubles the primitive cell. A point with * is interpolated, which is least sure for the lowest branches, and can make a real mode imaginary, or an imaginary one real. At ζ = 0 the longitudinal modes have their shift for that direction.", "The remaining notes are on the crystal's structure and ground state.", "Without a U, the gap in r²SCAN of a compound with moments on an open d shell can be several times too narrow."]}, "run_times": {"this_property": ["r²SCAN single point, 193 runs (spin-polarised): from 83 s (28 atoms, 120 k-points) to 13 min (56 atoms, 60 k-points) on 16 vCPUs, summing to 16 h.", "PBEsol+U single point, 2 runs (28 atoms, 24 k-points, spin-polarised): 67 to 79 s each on 4 vCPUs (Intel Xeon).", "PBEsol+U single point (28 atoms, 96 k-points, spin-polarised): 49 s on 16 vCPUs (Intel Xeon).", "PBEsol+U search for the lowest filling of the orbitals (28 atoms, 9 k-points, spin-polarised, light settings): 97 s on 4 vCPUs (Intel Xeon).", "PBEsol+U relaxation (28 atoms, 48 k-points, spin-polarised, 6 steps): 86 s on 16 vCPUs (Intel Xeon).", "PBEsol+U single point with band energies, 3 runs (28 atoms, 96 k-points, spin-polarised): from 52 s (bands at 15 k-points) to 1.8 min (bands at 37 k-points) on 16 vCPUs, summing to 3.6 min.", "PBEsol+U DFPT permittivity and Born charges with their ground state (28 atoms, 96 k-points, 324-point k-mesh for the density and further k-points of its own for the field's response, spin-polarised): 8.2 min on 32 vCPUs (Intel Xeon).", "phonopy, phonon spectrum and thermal properties from given force constants (14 atoms): 5 s on 4 vCPUs (AMD EPYC).", "phonopy, phonon spectrum and thermal properties from given force constants (14 atoms): 22 s on 1 vCPU (Intel Xeon).", "phonopy, phonon density of states from given force constants (14 atoms): 9 s on 1 vCPU (Intel Xeon).", "phonopy, phonon dispersion from given force constants (14 atoms): 1 s on 1 vCPU (Intel Xeon).", "Together these used 268 vCPU-hours."]}}